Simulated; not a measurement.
{"formula": "RaCeCl4", "space_group": "C2/c", "property": "refractive index and optical absorption", "method": {"name": "r²SCAN+U by independent particles, moved to HSE06's gap, without excitons, local fields, phonons or spin–orbit coupling", "program": "dft"}, "notes": ["The remaining notes are on the crystal's structure and ground state.", "Nearly all the compounds of Ra from which the hull is built are copies of like elements' compounds, so a missing competing phase is likelier than usual.", "In our tests on UO₂, CeO₂ and CeF₃, the gap in r²SCAN+U was about 1 to 3 eV too narrow (against the measured gaps in Chen and Kaltsoyannis, J. Phys. Chem. C 126, 11426, 2022; Lukens et al., Chemical Science, 2023; and Itoh et al., Journal of Luminescence, 2009).", "r²SCAN+U can choose the wrong magnetic order, or give one to a crystal that really has none."], "caution": "Some of these results are doubtful; see the notes after them.", "values": {"refractive_index_at_589_nm": null, "onset_of_direct_absorption_at_1_per_μm_eV": null}, "structure": {"cell": {"a": 9.498, "b": 13.689, "c": 6.869, "beta": 122.25}, "sites": [["Ra", "4e", 0, 0.1382, 0.25], ["Ce", "4e", 0, 0.5041, 0.25], ["Cl", "8f", 0.1103, 0.3314, 0.5716], ["Cl", "8f", 0.2094, 0.0587, 0.7785]], "relaxed_in": "r²SCAN+U (U = 1 eV on Ce)", "starting_structure": "a guess, made by putting other elements into another crystal's structure, with its cell estimated from like compounds, by learned potentials and a fit to DFT's volumes"}, "ground_state": {"method": "r²SCAN+U", "program": "dft", "energy_above_hull_meV_per_atom": 0, "magnetic_order": "antiferromagnetic", "kind_of_order_is_decided_in_this_method": false}, "notes_on_the_results": {"notes": ["The unshifted direct gap is under 0.15 eV. The dipoles grow as one over that gap, and a shift doesn't shrink them, so the absorption near the edge can be far too high. So none of the figures in these notes is given as a value.", "Optical spectrum by independent particles, in the DFT code with r²SCAN+U, without excitons, local fields, phonons or spin–orbit coupling. Every transition is moved up by 0.93 eV, which makes the least direct gap 1.01 eV, as in HSE06. That is also its band gap, to within 0.02 eV.", "The transition across r²SCAN+U's least direct gap is weak: its Kane energy 2|p|²/m is 0.06 eV, as a mean over polarisations. No transition at that point up to 3.0 eV higher has a mean Kane energy of 1 eV. But absorption is strong just above that gap, from transitions at other k-points, so this one doesn't describe the edge, which is given no Kane energy.", "Averaged over polarisations, absorption reaches 1 per μm (10⁴ cm⁻¹) at 1.01 eV, which is 0.02 eV above the band gap of 0.99 eV, and 10 per μm at 1.01 eV. At 589 nm (2.10 eV) it is 13 per μm.", "Some polarisation reaches 1 per μm at 1.01 eV, and at 2.41 eV all of them do, a spread of 1.40 eV. The first polarisation lies along c and the last at 7° from b, 89° apart. In between, the strongest absorption falls back to 0.00 per μm, at 1.57 eV.", "Up to 8 eV, the mean ε₂, smoothed by 0.1 eV, has peaks of 8.9 at 1.7 eV and 3.2 at 2.3 eV.", "With the ions held, the mean permittivity is 11.87 in the static limit, for a long-wave index of 3.45 and a birefringence of 3.603. At 589 nm the mean refractive index is 0.65 (0.41 along c, 1.86 at 4° from b and 1.91 nearly perpendicular to the bc plane), with a birefringence of 1.503. That photon's energy lies above the direct gap, so the index there is the real part of a complex one, and can change fast with the wavelength. The mean index rises by 0.2977 from 656 to 486 nm, for an Abbe number of -1.1, which doesn't count, since the crystal absorbs at or near those wavelengths.", "Sunlight (AM1.5G) offers 48.7 mA/cm² above the band gap of 0.99 eV, of which a film 500 nm thick on a mirror, with no reflection at its front, absorbs 43.5. With only the radiative loss of a perfect absorber with that gap, the film's efficiency would be 28.0%.", "The shift exceeds the gap that it corrects, so the strength of the absorption near the edge is uncertain. In a magnet one shift for all transitions is crude, and those within an ion's own shell, which colour many such crystals, are missing. Its magnetic order, with its orbitals, has less symmetry than the given structure, and so adds to any difference between polarisations. Domains, or warmth, would average that part out. r²SCAN+U misplaces the f levels of Ce, so the transitions from or to them are unreliable.", "The remaining notes are on the crystal's structure and ground state.", "The lowest calculated mixture of competing phases rests on the fitted energy of Ce, with which that metal's compounds are usually off by 0.1 eV for each of its atoms, and seldom by over 0.3. Alloys and other metal-rich compounds of Ce are left out in r²SCAN+U, and one of them might lower the mixture.", "The magnetic order is undecided, since the lowest states are too close to rank with confidence."], "on_the_method": {"known_error": "Our tests don't cover a spectrum that fails its checks."}}, "run_times": {"this_property": ["HSE06 single point with band energies, 2 runs (24 atoms, 8 k-points, bands at 1 k-point, spin-polarised): 89 min to 1.9 h each on 32 vCPUs (Intel Xeon).", "PBEsol+U single point, with its SCF unconverged (24 atoms, 4 k-points, spin-polarised): 17 min on 4 vCPUs (Intel Xeon).", "PBEsol+U single point, with its SCF unconverged (24 atoms, 4 k-points, spin-polarised): 6.5 min on 16 vCPUs (Intel Xeon).", "PBEsol+U single point (24 atoms, 4 k-points, spin-polarised): 3.9 min on 16 vCPUs (Intel Xeon).", "PBEsol+U single point (24 atoms, 4 k-points, spin-polarised): 1.9 min on 4 vCPUs (Intel Xeon).", "PBEsol+U search for the lowest filling of the orbitals (24 atoms, 4 k-points, spin-polarised, light settings): 4.5 min on 4 vCPUs (Intel Xeon).", "r²SCAN+U single point with independent-particle optics (24 atoms, 144 k-points, 199 empty bands, k·p interpolation between the k-points, spin-polarised): 3.2 h on 32 vCPUs (Intel Xeon).", "r²SCAN+U single point with independent-particle optics (24 atoms, 144 k-points, 1 k-point for the optics, 100 empty bands, spin-polarised): 14 min on 16 vCPUs (Intel Xeon).", "Together these used 219 vCPU-hours."]}}